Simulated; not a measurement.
{"material": "amorphous Be₀.₇Y₀.₃O₁.₁₅ on GaN", "family": "amorphous insulators on GaN and silicon carbide", "design": {"channel": "GaN", "host": "Be", "guest": "Y", "share": 0.3, "nitrogen": 0}, "what": "band alignment of amorphous Be₀.₇Y₀.₃O₁.₁₅ on GaN(0001)", "method": "The line-up is the mean of 10 stacks in r²SCAN, and the insulator's edges are the median of 6 vibrating cells in dielectric-dependent PBE0. All were quenched with the learned potential PET-MAD. The channel's edges are HSE06's, with spin–orbit coupling. The code is our DFT code, but for the channel's lattice and spin–orbit shift and the permittivity, which are VASP's. The interfaces are abrupt, with no interlayer. A stack has a gap if r²SCAN gives it over 0.3 eV at its one k-point. The others are averaged in, and the barriers are unsound if they are the majority. The optical permittivity is from r²SCAN in VASP.", "check_against_measurements": {"summary": "Barriers for holes were compared with 18 photoemission values from three groups, mostly of simple oxides on GaN. A change of insulator within one group's values was 0.63 eV off, against 1.03 eV for predicting no change, but among the metal oxides alone it was hardly better than predicting no change. Barriers for electrons failed the same check (1.6 eV off, no better than no change), and oxynitrides, the interface's own dipole and the other properties are unchecked.", "properties": {"barrier for holes": {"bar": "missed, with an error in a change of 0.63 eV, where 0.5 was allowed and predicting no change gives 1.03", "least_change_taken_as_resolved": "0.65 eV"}}, "failed": {"barrier for electrons": "an error in a change of 1.63 eV, against a bar of 0.50 and 1.60 for predicting no change"}}, "known_limit": "Against 12 measured cases on GaN and SiC, ten of this method's conduction edges were within about 0.8 eV, as often high as low. MgO's was about 3 eV too low, and that of an oxide of Al and Ti 1.5 eV too high. So a change in the barrier for electrons between insulators was no better than predicting none.", "caveats": ["By our own rule, a cell is partly crystallised if its cations' strongest Bragg peak is over half a perfect crystal's. Glassy ones have 0.15 to 0.4 of it, and some lie between.", "The hybrid's gaps of these glasses can miss those of real films by about 2 eV either way. Silica's is 9.9 eV against a measured 8.9 (Afanas'ev and Stesmans, 2000), and MgO's barriers on GaN are 2.3 eV for holes and 0.1 for electrons, against a measured 1.2 and 2.8 (Supardan and colleagues, 2019)."], "percent_of_stacks_with_a_gap": 100.0, "channel_gap_ev": 3.154, "values": {"electron_barrier_ev": 2.228, "hole_barrier_ev": 1.557, "insulator_gap_ev": 6.939, "density_g_cm3": 3.701, "optical_permittivity": 3.163}, "standard_errors_of_sampling": {"electron_barrier_ev": 0.1, "hole_barrier_ev": 0.069, "insulator_gap_ev": 0.08, "density_g_cm3": 0.024, "optical_permittivity": 0.011}, "partly_crystallised_but_counted_with_the_rest": {"stacks": "0 of 10", "cells_of_the_glass": "0 of 6"}, "definitions": "The barrier for holes is the channel's valence edge less the insulator's, and that for electrons is the insulator's conduction edge less the channel's. By our own rule, the glass's valence edge passes over one filled level for every 20 anions, which in oxides usually puts it 0.2 to 0.7 eV under the highest, and with nitrogen can put it further. Its conduction edge passes over up to as many empty levels that are spread over fewer than ten atoms.", "run_times": ["r²SCAN and HSE06 on the channel's crystal in our DFT code (4 atoms): 11 s on 16 vCPUs (Intel Xeon).", "melt, quench and vibrations of the glass with PET-MAD, 6 runs (129 atoms): 2,192 to 3,341 s each on 4 vCPUs (AMD EPYC).", "r²SCAN relaxation of the glass in our DFT code, 6 runs (129 atoms): 73 to 225 s each on 16 vCPUs (AMD EPYC, Intel Xeon).", "levels of the glass in our DFT code, once with HSE06 and twice with dielectric-dependent PBE0, 6 runs (129 atoms): 179 to 435 s each on 16 vCPUs (AMD EPYC, Intel Xeon).", "melt and quench of the insulator on the channel with PET-MAD, 10 runs (306 atoms): 1,515 to 4,765 s each on 16 vCPUs (AMD EPYC).", "r²SCAN relaxation of the stack in our DFT code, 10 runs (396 atoms): 305 to 445 s each on 16 vCPUs (AMD EPYC)."]}